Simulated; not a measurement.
{"formula": "K2InP2S7", "space_group": "C2/m", "property": "dielectric response", "method": {"name": "r²SCAN perturbation theory for the field, and r²SCAN+rVV10 finite displacements for the vibrations, at 0 K", "program": "dft", "known_error": "In our tests against measurements, in r²SCAN, electronic permittivities of main-group and closed-shell compounds were typically 4% too high (65 crystals), and static ones under 20 were 4% off (85, mostly measured at room temperature)."}, "notes": ["The indices and the reflectance, at normal incidence, hold well below the gap and above the vibrations, and the polarisability is by Clausius and Mossotti's relation. A single permittivity is a mean over directions, and the single index and the reflectance follow from the mean electronic permittivity. The principal indices are listed lowest first, and the birefringence is their spread.", "Tensors have x along a and y in the plane of a and b, and a Born tensor is that of the atom at its site's listed position, with a row for each direction of the field. An element's sites are numbered in the structure's order.", "The listed frequencies are harmonic, at Γ and transverse, with each degenerate set given once. Stability away from Γ wasn't calculated.", "The remaining notes are on the crystal's structure and ground state.", "The gap in r²SCAN+rVV10 is typically 20 to 30% too narrow, by our tests."], "values": {"static_permittivity": 7.86, "electronic_permittivity": 4.22, "ionic_permittivity": 3.64, "refractive_index": 2.05, "principal_refractive_indices": [1.905, 2.07, 2.178], "birefringence": 0.273, "reflectance_below_the_gap": 0.119, "electronic_polarisability_Å3_per_formula_unit": 37.6, "static_permittivity_tensor": [[5.89, 0, 0.28], [0, 10.1, 0], [0.28, 0, 7.61]], "electronic_permittivity_tensor": [[3.66, 0, 0.14], [0, 4.74, 0], [0.14, 0, 4.25]], "born_charges_e": [{"site": "K", "mean": 1.31, "tensor": [[1.37, -0.07, -0.01], [-0.07, 1.25, -0.06], [0, -0.25, 1.31]]}, {"site": "In", "mean": 2.98, "tensor": [[1.88, 0, 0.37], [0, 4.12, 0], [0.17, 0, 2.93]]}, {"site": "P1", "mean": 2.16, "tensor": [[0.91, 0, 0.11], [0, 3.09, 0], [0.27, 0, 2.48]]}, {"site": "P2", "mean": 2.61, "tensor": [[1.71, 0, 0.72], [0, 3.19, 0], [0.73, 0, 2.92]]}, {"site": "S1", "mean": -1.44, "tensor": [[-0.79, 0, 0.19], [0, -1.25, 0], [0.13, 0, -2.27]]}, {"site": "S2", "mean": -1.31, "tensor": [[-1.11, 0, -0.54], [0, -1.14, 0], [-0.69, 0, -1.69]]}, {"site": "S3", "mean": -1.57, "tensor": [[-1.08, 0, -0.14], [0, -1.78, 0], [0.01, 0, -1.83]]}, {"site": "S4", "mean": -1.46, "tensor": [[-0.97, -0.45, -0.09], [-0.68, -1.86, -0.46], [-0.1, -0.19, -1.55]]}, {"site": "S5", "mean": -1.56, "tensor": [[-1.16, -0.25, -0.26], [-0.12, -2.5, -0.49], [-0.21, -0.39, -1.03]]}], "infrared_active_frequencies_cm-1": [47, 66, 69, 76, 80, 90, 93, 96, 101, 120, 122, 125, 131, 135, 138, 155, 163, 200, 225, 239, 249, 252, 275, 299, 312, 319, 414, 447, 507, 534, 567, 608, 625], "permittivity_that_each_adds": [0.05, 0.01, 0.01, 0.02, 0.1, 0.05, 0.21, 0.56, 0.15, 0.27, 0.46, 0.58, 0.09, 0.02, 0.12, 0.03, 0.05, 0.05, 0.13, 0.02, 0.02, 0.08, 0.01, 0.04, 0.03, 0.09, 0.01, 0.02, 0.04, 0.2, 0.0, 0.12, 0.01], "other_optical_frequencies_cm-1": [23, 50, 54, 63, 76, 86, 91, 91, 95, 99, 109, 113, 127, 134, 135, 161, 161, 167, 176, 183, 216, 227, 253, 275, 282, 288, 289, 319, 368, 412, 504, 534, 546, 549, 613, 633], "highest_polar_longitudinal_frequency_cm-1": 636}, "structure": {"cell": {"a": 14.069, "b": 10.632, "c": 8.605, "beta": 109.15}, "sites": [["K", "8j", 0.1713, 0.2157, 0.6592], ["In", "4g", 0, 0.3116, 0], ["P", "4i", 0.0625, 0, 0.9419], ["P", "4i", 0.3893, 0, 0.6801], ["S", "4i", 0.006, 0, 0.6989], ["S", "4i", 0.267, 0, 0.4805], ["S", "4i", 0.3575, 0, 0.9032], ["S", "8j", 0.029, 0.3378, 0.3077], ["S", "8j", 0.1467, 0.1563, 0.0374]], "relaxed_in": "r²SCAN+rVV10", "starting_structure": "a measured one from the Crystallography Open Database"}, "ground_state": {"method": "r²SCAN+rVV10", "program": "dft", "energy_above_hull_meV_per_atom": 0, "magnetic_order": "none"}, "notes_on_the_results": {"notes": ["Of the 3.64 that the ions add to the mean permittivity, 0.58 comes from the vibration at 125 cm⁻¹ (kinetic energy 56% S, 29% In and 10% K), 0.56 from that at 96 cm⁻¹ (79% K and 13% S) and 0.46 from that at 122 cm⁻¹ (44% S, 25% K, 18% In and 12% P). The lowest vibration that adds 0.1 or more is at 80 cm⁻¹ (47% S, 26% K, 15% P and 12% In), and adds 0.10. The polar vibrations' mean frequency, weighted by what each adds and taken over inverse squares, is 124 cm⁻¹. That leaves out those under 80 cm⁻¹, which together add only 0.08.", "The lowest optical vibration's kinetic energy is 64% S, 18% K and 18% In, and the highest one's 64% P and 36% S.", "The structure's symmetry forbids piezoelectricity."]}, "run_times": {"this_property": ["r²SCAN+rVV10 finite-difference Γ-point phonons with their ground state (24 atoms, 30 k-points): 5.9 min on 16 vCPUs (Intel Xeon).", "r²SCAN DFPT permittivity and Born charges with their ground state (24 atoms, 30 k-points, further k-points of its own for the field's response): 32 s on 16 vCPUs (AMD EPYC).", "Together these used 1.7 vCPU-hours."]}}